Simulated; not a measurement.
{"material": "amorphous SiO₂/largely crystalline HfO₂ with an oxide layer of 75% La and 25% Mg", "family": "dipole layers between amorphous silica and largely crystalline hafnia", "design": {"dopant": "La", "codopant": "Mg", "share": 25}, "added_cations_1e14_per_cm2": {"La": 5.44, "Mg": 1.81}, "method": "Learned potentials made this structure. NEP89 quenched the two films, and PET-MAD relaxed them, and then, with every mass set to 25 u, melted the middle of the stack at 5000 K, held it at 3200 K for 4.5 ps, cooled it to 1400 K in 9 ps and then to 100 K, and relaxed it. r²SCAN at 500 eV (PAW, Γ point, dipole correction) then relaxed it for up to 12 steps, towards 0.12 eV/Å. Atoms tagged 0 stayed where the potentials put them, and those tagged 2 moved as one body. The undoped stacks' and crystalline oxides' values were calculated beforehand in the DFT code, with the same PAW files. A threshold shift is the vacuum step of a blank, which is the same stack with a layer of HfO₂, less this stack's.", "check_against_measurements": "This method missed its check: for six elements, differences between mean shifts were 0.32 V off, where 0.25 was allowed and predicting no change gives 0.44. That supports a large change's direction, and not its size. The other quantities are unchecked.", "limits": "There is no silicon channel, gate metal or fixed charge, and the layer was put at the interface by hand. The potentials have no explicit long-range electrostatics. PET-MAD's energies favour large dipoles more than r²SCAN's do, so it probably exaggerates differences between layers. The slab's free faces can set its gap. The melt's height is fixed by an assumed volume for each oxide, which the added thickness mostly repeats.", "note": "This is one small glass. Its step scatters from glass to glass by 0.6 to 1.2 V, depending on the layer, so only the mean of many is a prediction. A state's shares are as the DFT code divides it among the atoms, and another division would give other shares.", "zero_of_the_shifts": "The blank only adds HfO₂ to HfO₂, which should shift nothing, yet its vacuum step lies 0.26 ± 0.05 V from that of the stack with no layer, for an unknown cause. So the zero of these shifts is unsure by about that much, and those from the blank were mostly more negative than the measured ones.", "threshold_shift_of_all_cells_V": {"mean": -0.544, "standard_error": 0.069, "cells": 126, "mean_from_the_stack_with_no_layer": -0.279}, "r2SCAN": {"vacuum_step_hafnia_less_silica_eV": -1.381, "slab_gap_eV": 3.819, "highest_filled_state_shares": {"O": 0.94, "Si": 0.0, "Hf": 0.03, "La": 0.01, "Mg": 0.01}, "lowest_empty_state_shares": {"O": 0.39, "Si": 0.0, "Hf": 0.61, "La": 0.0, "Mg": 0.0}, "threshold_shift_V": -0.543, "largest_force_left_eV_per_angstrom": 0.076, "dopants": {"La": {"effective_coordination_number": 4.9, "oxygen_bond_angstrom": 2.401, "share_of_its_oxygens_on_Si": 0.52, "share_of_its_oxygens_on_Hf": 0.43}, "Mg": {"effective_coordination_number": 4.31, "oxygen_bond_angstrom": 2.008, "share_of_its_oxygens_on_Si": 0.25, "share_of_its_oxygens_on_Hf": 0.75}}, "Si_O_Si_bridges": 43, "oxygens_on_one_Si": 10, "O_O_bonds": 0}, "structure_from_the_learned_potentials": {"cell_angstrom": [10.5, 10.5, 29.0], "elements": "O O O O O Si O Si O O O O Si O Si O Si O Si O O O O Si O Si Si Si O Si O O O Si O Si Si O Si Si O O Si O O Si O Si O O O O O O O Si Si O O O O Si O O O O O O Si O O Si O O O O Hf O Hf Hf Hf Hf O O O O O O O Hf O O O O O O Hf O Hf Hf O O O O O O Hf O O O O Hf O Hf O O O Hf O Hf O O O O Hf O O O O O Hf Hf Hf O O Hf Hf O O Hf O Hf Hf Hf O La O Mg La Mg O O La La O O O O O La La O O", "tags": "1110100010101001100111111110100100011111110100100011001110100000010000101121112222212122212111212212111121221121212122222211221222121111121121121111111111111111111", "positions_angstrom": [[4.678, 1.671, 10.317], [2.486, 7.504, 9.629], [4.936, 4.711, 12.383], [7.817, 4.798, 7.936], [10.135, 4.205, 12.306], [1.522, 1.25, 6.185], [5.402, 3.393, 7.679], [4.64, 0.647, 6.316], [7.911, 10.339, 14.255], [2.52, 8.545, 5.365], [4.002, 4.486, 9.768], [1.077, 5.396, 6.666], [5.508, 0.646, 9.443], [9.558, 6.74, 7.897], [8.636, 4.002, 6.78], [9.6, 0.92, 9.269], [2.68, 7.436, 11.217], [3.071, 0.876, 6.071], [10.462, 2.067, 8.538], [4.039, 8.145, 11.724], [1.397, 8.133, 11.952], [7.562, 6.642, 9.817], [4.259, 1.996, 14.143], [9.291, 5.266, 13.284], [8.564, 2.798, 10.77], [10.417, 7.911, 12.484], [5.331, 9.092, 11.58], [1.106, 8.886, 6.082], [3.661, 9.917, 14.668], [4.436, 5.568, 5.684], [0.708, 10.421, 5.622], [0.49, 2.957, 9.864], [4.964, 9.688, 5.683], [10.241, 6.297, 6.478], [1.336, 2.779, 5.58], [9.138, 0.147, 13.244], [3.67, 4.594, 11.419], [8.629, 0.338, 11.695], [3.955, 0.517, 13.537], [8.411, 1.221, 10.358], [2.697, 5.9, 11.623], [9.613, 5.119, 9.926], [2.011, 4.146, 6.212], [9.283, 7.847, 11.319], [1.316, 8.785, 7.709], [4.153, 4.334, 8.164], [2.533, 0.736, 12.762], [5.995, 3.208, 6.155], [0.04, 7.7, 5.7], [4.352, 5.691, 7.305], [10.265, 6.594, 13.448], [5.164, 10.326, 12.615], [7.597, 3.036, 6.049], [9.241, 5.176, 5.81], [2.838, 10.085, 9.459], [9.843, 3.778, 10.762], [7.816, 7.134, 11.339], [9.753, 3.099, 7.521], [5.541, 9.62, 10.076], [5.626, 4.54, 5.29], [3.855, 8.33, 7.604], [4.02, 8.399, 5.974], [4.667, 7.1, 5.238], [5.421, 1.825, 5.551], [1.115, 1.322, 7.73], [7.091, 1.028, 9.51], [2.792, 3.655, 7.565], [5.012, 0.698, 7.9], [2.661, 8.774, 8.626], [3.067, 4.83, 5.17], [2.668, 3.413, 11.923], [8.626, 5.834, 8.866], [4.507, 8.219, 18.33], [5.989, 3.111, 19.465], [2.293, 2.05, 23.829], [7.558, 5.66, 18.072], [3.841, 9.493, 19.724], [9.224, 5.741, 20.15], [7.543, 8.448, 23.402], [2.291, 5.862, 22.306], [0.542, 8.449, 23.404], [0.543, 3.198, 23.404], [7.543, 6.975, 22.014], [9.346, 0.4, 20.167], [0.542, 9.7, 21.819], [3.83, 0.243, 18.054], [0.543, 1.726, 22.014], [5.794, 7.303, 23.828], [0.543, 4.449, 21.821], [5.85, 6.777, 17.647], [9.29, 9.742, 23.775], [7.194, 8.167, 18.525], [2.324, 5.101, 20.015], [10.242, 1.183, 13.765], [9.292, 2.05, 23.828], [7.472, 0.906, 18.503], [4.043, 8.448, 23.405], [7.542, 1.725, 22.014], [5.618, 1.707, 17.903], [5.792, 5.861, 22.306], [6.366, 2.754, 16.352], [8.512, 3.43, 17.89], [5.812, 5.644, 20.14], [9.502, 8.478, 19.497], [2.292, 7.301, 23.83], [2.283, 8.469, 16.483], [5.792, 0.612, 22.303], [9.292, 7.301, 23.829], [5.71, 10.455, 20.135], [2.178, 8.342, 19.73], [4.04, 4.448, 21.823], [0.654, 9.551, 19.796], [7.542, 9.699, 21.818], [4.222, 9.387, 16.462], [4.04, 9.698, 21.82], [3.784, 2.831, 18.315], [2.29, 9.743, 23.778], [2.292, 0.613, 22.304], [0.543, 6.976, 22.015], [9.292, 0.613, 22.303], [5.792, 2.052, 23.829], [5.792, 4.493, 23.78], [9.269, 1.038, 16.543], [9.309, 3.138, 20.165], [7.542, 3.197, 23.404], [4.043, 1.726, 22.015], [6.47, 5.756, 15.789], [4.042, 6.974, 22.018], [7.54, 4.448, 21.821], [2.289, 4.492, 23.781], [7.667, 4.256, 19.653], [9.293, 5.862, 22.305], [7.597, 9.769, 19.669], [2.727, 4.617, 15.214], [5.827, 0.177, 16.534], [2.215, 1.574, 18.041], [4.269, 4.42, 19.606], [9.292, 4.491, 23.777], [2.313, 0.484, 20.147], [9.413, 1.746, 18.442], [5.793, 9.743, 23.777], [0.363, 4.492, 19.688], [9.074, 7.012, 18.241], [4.043, 3.197, 23.405], [0.792, 2.899, 18.514], [2.512, 1.463, 10.578], [1.891, 1.439, 16.111], [7.451, 0.998, 15.782], [4.937, 4.201, 14.626], [7.762, 4.322, 16.341], [7.976, 5.949, 12.488], [9.96, 9.162, 13.42], [7.526, 7.781, 14.832], [1.726, 2.752, 14.069], [9.167, 7.85, 16.411], [8.865, 4.658, 14.67], [5.551, 7.98, 15.98], [4.3, 5.497, 17.873], [0.622, 0.185, 18.143], [0.414, 10.082, 15.796], [2.246, 6.256, 16.921], [6.666, 8.131, 11.957], [0.254, 5.825, 18.07]]}, "structure_after_r2SCAN": {"cell_angstrom": [10.5, 10.5, 29.0], "elements": "O O O O O Si O Si O O O O Si O Si O Si O Si O O O O Si O Si Si Si O Si O O O Si O Si Si O Si Si O O Si O O Si O Si O O O O O O O Si Si O O O O Si O O O O O O Si O O Si O O O O Hf O Hf Hf Hf Hf O O O O O O O Hf O O O O O O Hf O Hf Hf O O O O O O Hf O O O O Hf O Hf O O O Hf O Hf O O O O Hf O O O O O Hf Hf Hf O O Hf Hf O O Hf O Hf Hf Hf O La O Mg La Mg O O La La O O O O O La La O O", "tags": "1110100010101001100111111110100100011111110100100011001110100000010000101121112222212122212111212212111121221121212122222211221222121111121121121111111111111111111", "positions_angstrom": [[4.774, 1.672, 10.316], [2.528, 7.493, 9.616], [5.032, 4.715, 12.338], [7.817, 4.798, 7.936], [10.255, 4.214, 12.246], [1.522, 1.25, 6.185], [5.402, 3.393, 7.679], [4.64, 0.647, 6.316], [8.013, 10.325, 14.163], [2.52, 8.545, 5.365], [4.02, 4.489, 9.759], [1.077, 5.396, 6.666], [5.584, 0.664, 9.411], [9.558, 6.74, 7.897], [8.636, 4.002, 6.78], [9.637, 0.902, 9.26], [2.808, 7.464, 11.19], [3.071, 0.876, 6.071], [10.462, 2.067, 8.538], [4.205, 8.135, 11.635], [1.558, 8.224, 11.923], [7.581, 6.663, 9.807], [4.374, 1.991, 14.036], [9.476, 5.312, 13.221], [8.615, 2.776, 10.788], [10.56, 7.941, 12.366], [5.475, 9.111, 11.517], [1.106, 8.886, 6.082], [3.722, 9.904, 14.504], [4.436, 5.568, 5.684], [0.708, 10.421, 5.622], [0.518, 2.964, 9.831], [4.964, 9.688, 5.683], [10.241, 6.297, 6.478], [1.336, 2.779, 5.58], [9.196, 0.146, 13.113], [3.739, 4.622, 11.414], [8.58, 0.27, 11.601], [4.052, 0.534, 13.41], [8.426, 1.223, 10.312], [2.798, 5.943, 11.646], [9.605, 5.106, 9.917], [2.011, 4.146, 6.212], [9.441, 7.828, 11.188], [1.316, 8.785, 7.709], [4.153, 4.334, 8.164], [2.648, 0.764, 12.611], [5.995, 3.208, 6.155], [0.04, 7.7, 5.7], [4.352, 5.691, 7.305], [10.47, 6.619, 13.32], [5.3, 10.345, 12.541], [7.597, 3.036, 6.049], [9.241, 5.176, 5.81], [2.875, 10.076, 9.462], [9.881, 3.768, 10.736], [7.951, 7.166, 11.294], [9.753, 3.099, 7.521], [5.687, 9.635, 10.013], [5.626, 4.54, 5.29], [3.855, 8.33, 7.604], [4.02, 8.399, 5.974], [4.667, 7.1, 5.238], [5.421, 1.825, 5.551], [1.115, 1.322, 7.73], [7.147, 1.105, 9.392], [2.792, 3.655, 7.565], [5.012, 0.698, 7.9], [2.661, 8.774, 8.626], [3.067, 4.83, 5.17], [2.718, 3.447, 11.869], [8.626, 5.834, 8.866], [4.648, 8.169, 18.135], [6.174, 3.095, 19.27], [2.464, 2.051, 23.591], [7.734, 5.659, 17.858], [3.997, 9.464, 19.506], [9.386, 5.74, 19.928], [7.713, 8.448, 23.164], [2.462, 5.862, 22.068], [0.713, 8.449, 23.166], [0.713, 3.198, 23.166], [7.713, 6.975, 21.776], [9.52, 0.394, 19.941], [0.712, 9.7, 21.582], [3.97, 0.205, 17.858], [0.714, 1.727, 21.776], [5.964, 7.303, 23.59], [0.714, 4.45, 21.583], [6.007, 6.751, 17.445], [9.461, 9.742, 23.537], [7.348, 8.171, 18.291], [2.493, 5.075, 19.75], [10.302, 1.216, 13.521], [9.462, 2.051, 23.59], [7.667, 0.878, 18.25], [4.214, 8.448, 23.167], [7.712, 1.726, 21.776], [5.761, 1.648, 17.755], [5.962, 5.862, 22.068], [6.528, 2.739, 16.229], [8.733, 3.449, 17.701], [5.978, 5.646, 19.9], [9.65, 8.468, 19.299], [2.462, 7.302, 23.592], [2.386, 8.486, 16.34], [5.962, 0.613, 22.065], [9.463, 7.301, 23.591], [5.875, 10.474, 19.873], [2.336, 8.324, 19.545], [4.211, 4.448, 21.585], [0.812, 9.525, 19.574], [7.712, 9.699, 21.58], [4.354, 9.372, 16.266], [4.211, 9.698, 21.583], [3.952, 2.778, 18.152], [2.46, 9.743, 23.54], [2.462, 0.613, 22.066], [0.713, 6.976, 21.777], [9.463, 0.613, 22.065], [5.963, 2.052, 23.591], [5.962, 4.494, 23.542], [9.468, 1.065, 16.329], [9.48, 3.126, 19.973], [7.713, 3.198, 23.166], [4.213, 1.726, 21.777], [6.656, 5.757, 15.593], [4.212, 6.975, 21.78], [7.71, 4.449, 21.583], [2.46, 4.493, 23.543], [7.844, 4.248, 19.434], [9.463, 5.862, 22.067], [7.774, 9.763, 19.434], [2.816, 4.595, 15.11], [5.958, 0.149, 16.353], [2.37, 1.544, 17.838], [4.445, 4.394, 19.375], [9.462, 4.491, 23.539], [2.465, 0.465, 19.926], [9.604, 1.738, 18.221], [5.963, 9.744, 23.539], [0.52, 4.48, 19.451], [9.229, 7.017, 18.025], [4.213, 3.198, 23.167], [0.97, 2.889, 18.296], [2.594, 1.54, 10.453], [2.049, 1.404, 15.922], [7.612, 0.991, 15.674], [5.054, 4.157, 14.577], [7.939, 4.322, 16.173], [8.137, 6.005, 12.468], [10.026, 9.169, 13.284], [7.635, 7.813, 14.653], [1.768, 2.764, 13.956], [9.342, 7.894, 16.221], [9.13, 4.689, 14.614], [5.63, 7.937, 15.773], [4.5, 5.42, 17.62], [0.778, 0.169, 17.934], [0.587, 10.014, 15.601], [2.402, 6.248, 16.767], [6.824, 8.177, 11.927], [0.399, 5.825, 17.856]]}, "run_times": ["melt and quench of 2 cells with the learned potential PET-MAD, 64 runs (163 atoms): 2,056 to 5,463 s each on 4 vCPUs (AMD EPYC, Intel Xeon).", "r²SCAN relaxation, 126 runs (163 atoms): 130 to 1,142 s each on 16 vCPUs (AMD EPYC, Intel Xeon).", "HSE06 single point, 4 runs (163 atoms): 418 to 1,018 s each on 16 vCPUs (AMD EPYC, Intel Xeon)."]}